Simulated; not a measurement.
{"material": "amorphous Zr₀.₉Ga₀.₁O₁.₉₅ on 4H-SiC", "family": "amorphous insulators on GaN and silicon carbide", "design": {"channel": "4H-SiC", "host": "Zr", "guest": "Ga", "share": 0.1, "nitrogen": 0}, "what": "one cell of amorphous Zr₀.₉Ga₀.₁O₁.₉₅", "formula": "Ga4Zr31O68", "method": "Quenched from the melt with the learned potential PET-MAD, which also gave the vibrations, and relaxed with its cell in r²SCAN (our DFT code). The gap with vibrations is from one snapshot, so its difference from the gap at rest is noisy. A gap is at Γ. It passes over one filled level for every 20 anions, and up to as many empty ones that are spread over fewer than ten atoms. The optical permittivity is from r²SCAN in VASP.", "check_against_measurements": {"summary": "Barriers for holes were compared with 18 photoemission values from three groups, mostly of simple oxides on GaN. A change of insulator within one group's values was 0.63 eV off, against 1.03 eV for predicting no change, but among the metal oxides alone it was hardly better than predicting no change. Barriers for electrons failed the same check (1.6 eV off, no better than no change), and oxynitrides, the interface's own dipole and the other properties are unchecked.", "properties": {"barrier for holes": {"bar": "missed, with an error in a change of 0.63 eV, where 0.5 was allowed and predicting no change gives 1.03", "least_change_taken_as_resolved": "0.65 eV"}}, "failed": {"barrier for electrons": "an error in a change of 1.63 eV, against a bar of 0.50 and 1.60 for predicting no change"}}, "known_limit": "Against 12 measured cases on GaN and SiC, ten of this method's conduction edges were within about 0.8 eV, as often high as low. MgO's was about 3 eV too low, and that of an oxide of Al and Ti 1.5 eV too high. So a change in the barrier for electrons between insulators was no better than predicting none.", "caveats": ["By our own rule, a cell is partly crystallised if its cations' strongest Bragg peak is over half a perfect crystal's. Glassy ones have 0.15 to 0.4 of it, and some lie between.", "The hybrid's gaps of these glasses can miss those of real films by about 2 eV either way. Silica's is 9.9 eV against a measured 8.9 (Afanas'ev and Stesmans, 2000), and MgO's barriers on GaN are 2.3 eV for holes and 0.1 for electrons, against a measured 1.2 and 2.8 (Supardan and colleagues, 2019)."], "quench_ps": 14.1, "partly_crystallised": false, "density_g_cm3": 5.293, "optical_permittivity_zz": 4.424, "gap_ev": {"r2scan": 4.223, "hse06": 5.32, "dielectric_dependent_pbe0": 5.858, "dielectric_dependent_pbe0_with_vibrations": 5.529}, "cations": {"Ga": {"anions_around": 4.75, "median_bond_angstrom": 1.885}, "Zr": {"anions_around": 6.645, "median_bond_angstrom": 2.123}}, "largest_force_left_ev_angstrom": 0.038, "structure_from_learned_potential": {"lattice_angstrom": [[10.983, 0.0, 0.0], [0.0, 10.983, 0.0], [0.0, 0.0, 10.983]], "sites_fractional": [["O", 0.2898, 0.473, 0.6451], ["Zr", 0.643, 0.575, 0.6123], ["Zr", 0.8083, 0.0676, 0.5131], ["Zr", 0.1263, 0.5765, 0.3137], ["O", 0.2938, 0.5327, 0.8944], ["O", 0.0535, 0.4091, 0.255], ["O", 0.4477, 0.0909, 0.2138], ["Zr", 0.6226, 0.041, 0.2591], ["Zr", 0.6192, 0.0415, 0.9511], ["Zr", 0.0894, 0.3614, 0.076], ["O", 0.2333, 0.5022, 0.1421], ["O", 0.1777, 0.2583, 0.6525], ["Zr", 0.331, 0.6371, 0.5531], ["Zr", 0.9935, 0.9782, 0.2245], ["O", 0.3969, 0.8155, 0.1274], ["O", 0.7777, 0.9569, 0.8739], ["O", 0.7785, 0.4152, 0.2014], ["O", 0.515, 0.8807, 0.3178], ["Zr", 0.4485, 0.465, 0.8115], ["O", 0.9158, 0.2951, 0.0337], ["Zr", 0.5921, 0.8346, 0.4861], ["Ga", 0.6585, 0.6132, 0.9219], ["O", 0.7449, 0.7296, 0.5405], ["O", 0.915, 0.3816, 0.4461], ["O", 0.4876, 0.6779, 0.9416], ["O", 0.2688, 0.7899, 0.9205], ["O", 0.5428, 0.3722, 0.1426], ["Zr", 0.8487, 0.8501, 0.0208], ["O", 0.3348, 0.0296, 0.4039], ["Zr", 0.3139, 0.6558, 0.0555], ["O", 0.0447, 0.8753, 0.0585], ["O", 0.4251, 0.1966, 0.5801], ["Zr", 0.0125, 0.2498, 0.358], ["O", 0.8726, 0.8358, 0.2051], ["O", 0.5456, 0.4152, 0.649], ["O", 0.9093, 0.7493, 0.8813], ["O", 0.9265, 0.9722, 0.636], ["Zr", 0.3953, 0.4379, 0.2408], ["O", 0.1657, 0.9783, 0.5796], ["O", 0.2534, 0.7497, 0.6771], ["O", 0.3538, 0.3135, 0.8127], ["O", 0.9996, 0.8582, 0.4059], ["Zr", 0.0945, 0.8001, 0.5618], ["O", 0.1767, 0.969, 0.2458], ["O", 0.2031, 0.715, 0.2177], ["O", 0.6833, 0.4575, 0.459], ["Ga", 0.4823, 0.2215, 0.109], ["O", 0.4485, 0.3384, 0.3942], ["O", 0.7336, 0.9318, 0.3872], ["Ga", 0.3103, 0.1699, 0.8984], ["O", 0.648, 0.9265, 0.1012], ["O", 0.9767, 0.179, 0.5369], ["Zr", 0.4144, 0.7882, 0.8019], ["O", 0.4687, 0.6299, 0.7082], ["O", 0.6948, 0.9476, 0.6136], ["O", 0.1278, 0.6341, 0.4891], ["O", 0.7973, 0.4859, 0.6878], ["O", 0.1639, 0.2699, 0.9322], ["O", 0.8992, 0.0995, 0.3367], ["Zr", 0.5911, 0.2949, 0.5088], ["O", 0.6758, 0.7045, 0.3059], ["O", 0.6544, 0.1637, 0.1224], ["O", 0.3168, 0.2868, 0.1557], ["O", 0.1949, 0.2401, 0.3985], ["O", 0.2854, 0.4982, 0.3945], ["Zr", 0.2641, 0.1343, 0.2516], ["Zr", 0.7222, 0.3588, 0.0454], ["Zr", 0.1763, 0.4087, 0.8012], ["Zr", 0.318, 0.86, 0.2903], ["O", 0.5121, 0.9286, 0.8586], ["O", 0.7143, 0.7114, 0.046], ["Zr", 0.8421, 0.7602, 0.3679], ["Zr", 0.1692, 0.9428, 0.95], ["O", 0.2569, 0.0692, 0.0371], ["Zr", 0.8148, 0.8382, 0.715], ["O", 0.9521, 0.2308, 0.768], ["Zr", 0.0751, 0.1015, 0.6882], ["O", 0.2916, 0.7845, 0.4463], ["O", 0.0557, 0.4879, 0.936], ["Zr", 0.2997, 0.3288, 0.5276], ["O", 0.885, 0.0361, 0.0782], ["O", 0.0282, 0.4643, 0.703], ["Zr", 0.3459, 0.0254, 0.5848], ["O", 0.472, 0.1606, 0.9542], ["O", 0.5127, 0.6626, 0.4928], ["O", 0.8046, 0.506, 0.9424], ["O", 0.9592, 0.7279, 0.662], ["O", 0.9269, 0.6026, 0.3329], ["O", 0.7238, 0.2009, 0.9081], ["Zr", 0.8971, 0.3421, 0.629], ["O", 0.7467, 0.2271, 0.5996], ["O", 0.4552, 0.5993, 0.1748], ["O", 0.7, 0.6844, 0.7706], ["Zr", 0.8955, 0.1469, 0.9276], ["Zr", 0.5745, 0.7517, 0.1631], ["Ga", 0.8122, 0.4758, 0.3475], ["O", 0.5893, 0.453, 0.9236], ["O", 0.2636, 0.0523, 0.7792], ["O", 0.0811, 0.1777, 0.1939], ["O", 0.6472, 0.1486, 0.4069], ["O", 0.4587, 0.8867, 0.6146], ["O", 0.0327, 0.0268, 0.8566], ["Zr", 0.9198, 0.5713, 0.8183]]}, "structure_after_r2scan": {"lattice_angstrom": [[10.94, -0.192, -0.152], [-0.192, 11.036, 0.083], [-0.152, 0.083, 10.906]], "sites_fractional": [["O", 0.2855, 0.4758, 0.6507], ["Zr", 0.6427, 0.5738, 0.6107], ["Zr", 0.8046, 0.0691, 0.5128], ["Zr", 0.1264, 0.5751, 0.3144], ["O", 0.2968, 0.5273, 0.8981], ["O", 0.0522, 0.4078, 0.2579], ["O", 0.4481, 0.0955, 0.2171], ["Zr", 0.6255, 0.042, 0.2564], ["Zr", 0.6199, 0.045, 0.9454], ["Zr", 0.1026, 0.3572, 0.0824], ["O", 0.2312, 0.4998, 0.1453], ["O", 0.1759, 0.2605, 0.6511], ["Zr", 0.3318, 0.6365, 0.5517], ["Zr", 0.9945, 0.9817, 0.2274], ["O", 0.3927, 0.8167, 0.1217], ["O", 0.7723, 0.9503, 0.8699], ["O", 0.7786, 0.4114, 0.2031], ["O", 0.5154, 0.8818, 0.3132], ["Zr", 0.4447, 0.4658, 0.811], ["O", 0.9204, 0.2981, 0.0383], ["Zr", 0.5891, 0.8348, 0.4852], ["Ga", 0.6644, 0.6129, 0.9223], ["O", 0.7442, 0.7317, 0.5395], ["O", 0.9151, 0.3798, 0.4469], ["O", 0.4906, 0.6832, 0.9479], ["O", 0.2633, 0.7854, 0.9166], ["O", 0.5386, 0.3753, 0.1412], ["Zr", 0.8523, 0.853, 0.0164], ["O", 0.3441, 0.0281, 0.4097], ["Zr", 0.3091, 0.654, 0.0539], ["O", 0.0456, 0.8778, 0.0642], ["O", 0.4294, 0.1924, 0.5878], ["Zr", 0.0136, 0.25, 0.3617], ["O", 0.8657, 0.8429, 0.2042], ["O", 0.5297, 0.4175, 0.638], ["O", 0.9132, 0.7508, 0.8807], ["O", 0.9251, 0.9736, 0.6339], ["Zr", 0.397, 0.4369, 0.2421], ["O", 0.1647, 0.9771, 0.5779], ["O", 0.2553, 0.7503, 0.6741], ["O", 0.3501, 0.3121, 0.8107], ["O", 0.9996, 0.8577, 0.4038], ["Zr", 0.0972, 0.796, 0.5594], ["O", 0.1788, 0.9724, 0.2528], ["O", 0.2004, 0.7123, 0.2125], ["O", 0.6839, 0.4552, 0.4598], ["Ga", 0.4819, 0.2228, 0.1086], ["O", 0.4442, 0.3276, 0.3915], ["O", 0.7328, 0.9327, 0.3866], ["Ga", 0.3082, 0.1685, 0.8992], ["O", 0.6409, 0.9319, 0.097], ["O", 0.9721, 0.181, 0.5389], ["Zr", 0.4133, 0.7865, 0.8022], ["O", 0.4681, 0.6314, 0.7096], ["O", 0.6932, 0.9459, 0.613], ["O", 0.129, 0.6313, 0.4894], ["O", 0.7962, 0.4843, 0.6912], ["O", 0.1609, 0.2644, 0.934], ["O", 0.8971, 0.1001, 0.335], ["Zr", 0.5897, 0.2891, 0.5104], ["O", 0.6709, 0.704, 0.2999], ["O", 0.6558, 0.1697, 0.12], ["O", 0.3101, 0.2875, 0.1549], ["O", 0.1977, 0.2393, 0.4074], ["O", 0.2895, 0.4985, 0.3991], ["Zr", 0.2686, 0.1379, 0.2653], ["Zr", 0.7277, 0.3567, 0.0445], ["Zr", 0.1701, 0.4039, 0.8003], ["Zr", 0.3189, 0.8615, 0.2845], ["O", 0.5037, 0.9365, 0.8523], ["O", 0.716, 0.7159, 0.0444], ["Zr", 0.8371, 0.76, 0.3646], ["Zr", 0.1683, 0.9386, 0.9486], ["O", 0.257, 0.0647, 0.0363], ["Zr", 0.817, 0.8373, 0.7138], ["O", 0.9624, 0.2356, 0.7677], ["Zr", 0.0749, 0.0981, 0.6864], ["O", 0.2943, 0.7817, 0.4397], ["O", 0.0599, 0.4837, 0.9352], ["Zr", 0.3077, 0.3306, 0.5395], ["O", 0.8876, 0.0376, 0.0746], ["O", 0.0273, 0.4696, 0.6997], ["Zr", 0.3485, 0.0209, 0.5906], ["O", 0.4723, 0.1613, 0.9537], ["O", 0.5134, 0.6601, 0.4908], ["O", 0.8097, 0.5108, 0.9467], ["O", 0.962, 0.7289, 0.6624], ["O", 0.9247, 0.6052, 0.3335], ["O", 0.7324, 0.1998, 0.9034], ["Zr", 0.895, 0.3441, 0.6301], ["O", 0.7432, 0.2249, 0.6052], ["O", 0.4508, 0.6018, 0.1778], ["O", 0.6999, 0.682, 0.768], ["Zr", 0.9055, 0.154, 0.9289], ["Zr", 0.5709, 0.7545, 0.1531], ["Ga", 0.8126, 0.4745, 0.3492], ["O", 0.5919, 0.454, 0.9203], ["O", 0.2594, 0.0526, 0.7785], ["O", 0.0846, 0.1773, 0.2001], ["O", 0.6475, 0.1498, 0.4052], ["O", 0.4581, 0.8808, 0.6129], ["O", 0.0301, 0.0259, 0.8567], ["Zr", 0.9256, 0.5727, 0.8202]]}, "run_times": ["r²SCAN and HSE06 on the channel's crystal in our DFT code (8 atoms): 8 s on 16 vCPUs (Intel Xeon).", "melt, quench and vibrations of the glass with PET-MAD, 6 runs (103 atoms): 2,707 to 3,228 s each on 4 vCPUs (AMD EPYC).", "r²SCAN relaxation of the glass in our DFT code, 6 runs (103 atoms): 132 to 308 s each on 16 vCPUs (AMD EPYC).", "levels of the glass in our DFT code, once with HSE06 and twice with dielectric-dependent PBE0, 6 runs (103 atoms): 269 to 403 s each on 16 vCPUs (AMD EPYC, Intel Xeon).", "melt and quench of the insulator on the channel with PET-MAD, 10 runs (283 atoms): 872 to 1,449 s each on 16 vCPUs (AMD EPYC, Intel Xeon).", "r²SCAN relaxation of the stack in our DFT code, 10 runs (379 atoms): 278 to 440 s each on 16 vCPUs (Intel Xeon)."]}